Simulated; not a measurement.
{"formula": "Ca4HgCl8", "space_group": "C2/m", "property": "Bader charges", "method": {"name": "r²SCAN+rVV10, with Bader's analysis of the density", "program": "our DFT code", "known_error": "In our tests on over 100 crystals, our DFT code's and VASP's mean charges of an element differed by 0.01 e in the median, and by about 0.3 e at most, in perchlorates, where our DFT code's match a calculation with all the electrons."}, "notes": ["A Bader charge is not an oxidation state: in a salt it's usually smaller, and in an alloy it also counts how the atoms share the space.", "Our own script averages the atoms' charges, and gives any maximum of the density on a bond between two like atoms of a non-metal or metalloid to those atoms.", "The values leave out spin–orbit coupling.", "The remaining notes are on the crystal's structure and ground state.", "The gap of a halide in r²SCAN+rVV10 is typically 25 to 35% too narrow, by our tests."], "values": {"mean_charges_e": {"Ca": 1.6, "Hg": 0.02, "Cl": -0.8}, "mean_basin_volumes_Å3": {"Ca": 13.1, "Hg": 48.6, "Cl": 34.4}}, "structure": {"cell": {"a": 18.914, "b": 4.078, "c": 12.695, "beta": 129.19}, "sites": [["Ca", "4i", 0.1419, 0, 0.4563], ["Ca", "4i", 0.3395, 0, 0.1758], ["Hg", "2a", 0, 0, 0], ["Cl", "4i", 0.0412, 0, 0.749], ["Cl", "4i", 0.2834, 0, 0.9171], ["Cl", "4i", 0.3281, 0, 0.6542], ["Cl", "4i", 0.3766, 0, 0.4202]], "relaxed_in": "r²SCAN+rVV10", "starting_structure": "a calculated one from the Alexandria database"}, "ground_state": {"method": "r²SCAN+rVV10", "program": "our DFT code", "energy_above_hull_meV_per_atom": 53, "magnetic_order": "none"}, "run_times": {"this_property": ["Our DFT code, r²SCAN+rVV10 single point with Bader charges (13 atoms, 120 k-points): 8 s on 16 vCPUs (AMD EPYC)."]}}